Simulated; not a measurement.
{"formula": "TaON", "space_group": "C2/m", "property": "point defect", "of": {"defect": "Ta vacancy", "site": ["Ta", "4i", 0.1885, 0, 0.8049]}, "method": {"name": "HSE06 supercell at one k-point, with the atoms held where r²SCAN left them after a search in PBEsol, and corrected for its size", "program": "VASP 6.6.1, with our DFT code for the band gap and the permittivities, and pydefect 0.10.1 for the correction", "known_error": "This sort of defect wasn't checked systematically, but donors' levels deeper than 0.1 eV were 0.3 eV from measured ones on average, and anion vacancies' 0.5 eV."}, "notes": ["Only the nearest neighbours are listed, so longer bonds may be left out.", "In such a compound of Ta, HSE06's gap may be too wide as well as too narrow, and the levels' depths err with it.", "The remaining notes are on the crystal's structure and ground state.", "A real form can lie above another if it is made at high pressure or temperature. DFT can also misrank two forms, as r²SCAN puts rutile above anatase, and hcp Co above bcc.", "The gap in r²SCAN is typically 20 to 30% too narrow, by our tests."], "caution": "Some of these results are doubtful; see the notes after them.", "values": {"host_band_gap_eV": 3.38, "stable_charges": [1, -5], "transition_levels": [{"charges": "+1/-5", "above_valence_band_eV": 2.19, "below_conduction_band_eV": 1.18}]}, "structure": {"cell": {"a": 13.063, "b": 3.857, "c": 6.722, "beta": 107.68}, "sites": [["Ta", "4i", 0.1023, 0, 0.2078], ["Ta", "4i", 0.1885, 0, 0.8049], ["O", "4i", 0.1403, 0, 0.5065], ["O", "4i", 0.3649, 0, 0.7892], ["N", "4i", 0.0543, 0, 0.863], ["N", "4i", 0.2586, 0, 0.1476]], "relaxed_in": "r²SCAN", "starting_structure": "a measured one from the Crystallography Open Database"}, "ground_state": {"method": "r²SCAN", "program": "our DFT code", "energy_above_hull_meV_per_atom": 42, "magnetic_order": "none"}, "notes_on_the_results": {"notes": ["Charges from +1 to −5 were calculated, in a supercell of 72 atoms whose images lie 9.7 Å apart. There, at one mean-value k-point, away from Γ, VASP relaxed 60 defect structures with PBEsol, and then, with r²SCAN, the best at each charge that the defect held. A relaxation stops, often at its first step in the second functional, once it is predicted to gain under 4 meV more in the first or 8 meV in the second, and that gain is counted. One that runs out of steps may have up to 50 meV left. The size correction (after Kumagai and Oba) uses a static permittivity of 31 to 41 by axis. Of two sites it is on the one that is lowest at a charge of −5, by 0.37 eV in PBEsol. Its other charges were started only there, and on another site its levels may differ.", "VASP then ran HSE06 on eight of the defect's structures and on the perfect cell, with the atoms held. Those are the states that were stable in r²SCAN or might become so, and the hybrid hasn't tested any other charge. The valence-band top is the perfect cell's highest level, moved by r²SCAN's step from its k-point to the true top, and the gap of 3.4 eV is HSE06's by our DFT code. These values leave out spin–orbit coupling, which hardly changes the ground state's gap.", "As the Fermi level rises through the gap, the defect's charge goes from +1 to −5. (+1/−5) lies 2.19 eV above the valence-band top and 1.18 eV below the conduction-band bottom. It takes more than one electron at once (negative U), and there the charge 0 lies 0.51 eV higher, −1 lies 1.09 eV higher, −2 lies 1.56 eV higher, −3 lies 0.91 eV higher and −4 lies 0.97 eV higher.", "Counting from the valence-band top, the study from r²SCAN's energies, in the same gap, has (+1/−5) at 2.12 eV.", "At a charge of −5, its nearest O (at first 1.91 Å away) moves by under 0.05 Å on average, and its 4 nearest N (at first 1.91 to 2.21 Å away) move by 0.1 to 0.3 Å outwards. At a charge of +1, one N atom nearby moves 1.5 Å, and then has 1 N at 1.13 Å.", "At a charge of +1, HSE06 leaves a force of 2.7 eV/Å, net of any in the perfect cell, on an atom, so that state might gain up to some tenths of an eV by relaxing.", "At a charge of −3 or above, the vacancy's holes can bond the anions around it in many ways. So further starting structures brought those anions together, or moved one towards the empty site. The most promising new structures, if any, were also relaxed in r²SCAN, and count where it finds them clearly lower. A still lower one isn't ruled out. At a charge of −5 the correction for the cell's size is 1.8 eV. It takes the charge as a point, and hasn't been tested here at so high a charge, so what rests on that state is less sure than usual.", "The remaining notes are on the crystal's structure and ground state.", "The crystal lies 42 meV per atom above another structure of this formula, a measured one (COD 1525454) in space group P2_1/c."]}, "run_times": {"this_property": ["Our DFT code, r²SCAN single point (12 atoms, 72 k-points): 8 s on 4 vCPUs (AMD EPYC).", "Our DFT code, HSE06 single point with band energies (12 atoms, 72 k-points, bands at 7 k-points): 78 s on 16 vCPUs (AMD EPYC).", "Our DFT code, r²SCAN single point with band energies (12 atoms, 135 k-points, bands at 4 k-points): 10 s on 4 vCPUs (AMD EPYC).", "Our DFT code, r²SCAN DFPT Γ-point phonons, permittivity and Born charges with their ground state (12 atoms, 96 k-points, further k-points of its own for the field's response): 35 s on 16 vCPUs (AMD EPYC).", "pydefect, finite-size charge corrections, 83 runs: 2 to 4 s each on 4 vCPUs, summing to 3.8 min.", "Its runs, timed or not, include those on the perfect crystal, and the semilocal search for the defect's structures."]}}